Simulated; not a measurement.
{"formula": "NaGaSiF6", "space_group": "P312", "property": "refractive index and optical absorption", "method": {"name": "r²SCAN by independent particles, moved to HSE06's gap, without excitons, local fields, phonons or spin–orbit coupling", "program": "dft", "known_error": "In our tests on 54 crystals with direct gaps over 1.2 eV, it missed the refractive index measured below the gap by 3% on average, while Abbe numbers were about a quarter too high, and absorption near the edge was often only half the measured."}, "notes": ["The onsets rest on HSE06's gap, which is too narrow in such halides, and leave out excitons, which lower a real edge and so take back part of that error. In our tests on five, that gap lay from 1.5 eV under the measured edge of absorption to 0.3 above it.", "The remaining notes are on the crystal's structure and ground state.", "The gap of a halide in r²SCAN is typically 25 to 35% too narrow, by our tests."], "values": {"refractive_index_at_long_wavelengths": 1.47, "electronic_permittivity": 2.16, "refractive_index_at_589_nm": 1.49, "birefringence_at_long_wavelengths": 0.003, "birefringence_at_589_nm": 0.004, "abbe_number": 37, "onset_of_direct_absorption_at_1_per_μm_eV": 6.32, "onset_above_band_gap_eV": 0.16, "onset_of_direct_absorption_at_10_per_μm_eV": 6.37, "direct_absorption_at_589_nm_per_μm": 0, "efficiency_of_an_ideal_solar_cell_0.5_μm_thick_by_direct_absorption_percent": 0.0}, "structure": {"cell": {"a": 5.465, "c": 5.169}, "sites": [["Na", "1a", 0, 0, 0], ["Ga", "1d", "1/3", "2/3", 0.5], ["Si", "1e", "2/3", "1/3", 0], ["F", "6l", 0.409, 0.0813, 0.8116]], "relaxed_in": "r²SCAN", "starting_structure": "a calculated one from the Alexandria database"}, "ground_state": {"method": "r²SCAN", "program": "dft", "energy_above_hull_meV_per_atom": 87, "magnetic_order": "none"}, "notes_on_the_results": {"notes": ["Every transition is moved up by 0.82 eV, which makes the least direct gap 6.31 eV, as in HSE06. The band gap in HSE06 is 6.16 eV, and without phonons nothing is absorbed between the two.", "The transition across r²SCAN's least direct gap, at A, is allowed: its Kane energy 2|p|²/m is 2.70 eV, as a mean over polarisations (0.00 across c and 8.1 along c).", "The polarisations' onsets lie close together: their spread, from where one reaches 1 per μm to where all do, is 0.01 eV.", "Up to 13 eV, the mean ε₂, smoothed by 0.1 eV, has peaks of 3.4 at 7.0 eV, 4.4 at 7.5 eV, 1.4 at 9.5 eV and 0.77 at 11.3 eV."]}, "run_times": {"this_property": ["HSE06 single point with band energies (9 atoms, 4×4×4 k-mesh, bands at 1 k-point): 13 s on 16 vCPUs (Intel Xeon).", "r²SCAN single point with independent-particle optics (9 atoms, 150 k-points, 63 bands, k·p interpolation between the k-points): 27 s on 4 vCPUs (Intel Xeon).", "r²SCAN single point with independent-particle optics (9 atoms, 150 k-points, 1 k-point for the optics, 19 empty bands): 13 s on 4 vCPUs (Intel Xeon).", "Together these used 6.1 vCPU-minutes."]}}